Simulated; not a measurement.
{"formula": "BaCuIn6", "space_group": "P4/mmm", "property": "orbital make-up of the electronic states", "method": {"name": "r²SCAN, with Löwdin's projections of the states", "program": "our DFT code", "known_error": "In our tests on 61 crystals, our DFT code and VASP agreed within 0.05 eV on a centre and 1 point on a share nine times in ten, but another choice of orbitals often changes a share by 10 to 60% of itself, and typically moves a centre by 0.1 eV, or by 0.3 for an early metal's d and 0.7 for a metal's p."}, "notes": ["Our DFT code projects the states on free atoms' orbitals, made orthogonal by Löwdin's method, and our own script averages over energy, so counts and shares are approximate.", "A shell's centre is the mean energy of the middle 80% of its filled states, over all its element's atoms, and its marks are the means around their 10% and 90% points. Its count includes its share of the bonds, so a formally empty shell has one too.", "Energies are from the Fermi level, and states are counted down to −12 eV, or −17 for Ba 5p, In 5s and In 5p. A shell may have gaps between its marks, so its centre is a mean and needn't be a level. Weight in a distant band can pull a mark far out, and the centre too.", "Densities of states are of both spins, and are converged to about 5%, except beside narrow peaks and in dips. Those at the Fermi level are averaged over about 0.1 eV, so beside a steep edge they take in its tail.", "The rest of the states lies in shells that aren't named, such as most elements' outer s, or in no orbital, as between the atoms. Most metals' empty p shells aren't projected on, so their neighbours' counts and shares take in part of that weight.", "The empty d shell of Ba is projected on for the shares, and not for the counts.", "The d shell of Ba is wide enough to take in part of the neighbours' states, so its weight at the Fermi level can be too high.", "These states are calculated without spin–orbit coupling, which would split Ba 5p and In 5p."], "values": {"filled_shells": {"Ba 5p": {"electrons_per_atom": 5.9, "centre_eV": -14.17, "lower_mark_eV": -14.3, "upper_mark_eV": -13.8}, "Cu 3d": {"electrons_per_atom": 9.7, "centre_eV": -3.18, "lower_mark_eV": -3.7, "upper_mark_eV": -2.5}, "In 5s": {"electrons_per_atom": 1.1, "centre_eV": -5.82, "lower_mark_eV": -8.6, "upper_mark_eV": -2.0}, "In 5p": {"electrons_per_atom": 2.2, "centre_eV": -3.09, "lower_mark_eV": -7.6, "upper_mark_eV": -0.7}}, "states_at_the_fermi_level_per_eV_per_atom": 0.24, "mean_states_per_eV_per_atom_in_ranges_from_the_fermi_level": {"−1.5 to 0 eV": 0.39, "−0.3 to 0 eV": 0.29, "0 to 0.3 eV": 0.25, "0 to 1.5 eV": 0.37}, "shares_at_the_fermi_level_percent": {"In 5p": 61, "Ba 5d": 16, "In 5s": 15, "Cu 3d": 2, "the rest": 5}, "states_at_the_fermi_level_per_eV_per_atom_of_its_element": {"Ba 5d": 0.31, "Cu 3d": 0.049, "In 5s": 0.05, "In 5p": 0.2}}, "structure": {"cell": {"a": 4.864, "c": 8.945}, "sites": [["Ba", "1a", 0, 0, 0], ["Cu", "1b", 0, 0, 0.5], ["In", "2h", 0.5, 0.5, 0.156], ["In", "4i", 0, 0.5, 0.3381]], "relaxed_in": "r²SCAN", "starting_structure": "a calculated one from the Alexandria database"}, "ground_state": {"method": "r²SCAN", "program": "our DFT code", "energy_above_hull_meV_per_atom": 26, "magnetic_order": "none"}, "notes_on_the_results": {"notes": ["Within 1.5 eV of the Fermi level the density of states, per eV and atom and averaged over about 0.1 eV, is highest (0.55) at +1.05 eV. Within 1.5 eV of the Fermi level it is lowest (0.22) at +0.60 eV."]}, "run_times": {"this_property": ["Our DFT code, r²SCAN single point with density of states, 2 runs (8 atoms, 196 k-points, 1,568-point k-mesh for the density of states): 14 to 15 s each on 16 vCPUs (AMD EPYC).", "Of these, the runs added for the analysis of the shells (methods run: r²SCAN) used 3.7 vCPU-minutes.", "Of these, the runs added for the analysis of the Fermi level (methods run: r²SCAN) used 4.0 vCPU-minutes.", "A calculation may also rest on runs that weren't added for it."]}}